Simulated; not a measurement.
{"formula": "EuPd2Si2", "space_group": "I4/mmm", "property": "the optical frequencies, with the atoms that move in each", "method": {"name": "lattice dynamics at Γ, starting from the crystal as relaxed in HSEsol", "program": "our DFT code", "run_in": "HSEsol", "as_run": ["Our DFT code calculated the vibrations at Γ from displacements in HSEsol, for the relaxed crystal, in its magnetic order. No second code here has checked a metal's vibrations in a hybrid."], "in_general": "The harmonic frequencies at the zone centre of the primitive cell are calculated in the ground state's own method and magnetic order, for a metal or an insulator. They leave out the longitudinal shift, anharmonicity and the rest of the zone, so they can't show that a crystal is stable. Against 15 or more crystals' measurements, r²SCAN's and HSE06's highest frequency was typically 2 or 3% off, more if soft. Our DFT code gives the force constants, or VASP the forces on displaced atoms, from which our own scripts take them. The scripts impose the crystal's symmetry and the acoustic sum rule, and find the modes."}, "structure": {"cell": {"a": 4.225, "c": 9.831}, "sites": [["Eu", "2a", 0, 0, 0], ["Pd", "4d", 0, 0.5, 0.25], ["Si", "4e", 0, 0, 0.3753]], "relaxed_in": "HSEsol", "starting_structure": "a calculated one from the Materials Project"}, "values": {"lowest_optical_vibration_at_Γ_in_cm⁻¹": 108, "highest_vibration_at_Γ_without_the_longitudinal_shift_in_cm⁻¹": 353}, "notes_on_the_results": {"notes": ["Our DFT code calculated the vibrations at Γ from displacements in HSEsol, for the relaxed crystal, in its magnetic order. No second code here has checked a metal's vibrations in a hybrid.", "Optical vibrations at Γ in cm⁻¹, each with the element that has the largest share of its kinetic energy: 108 (×2, 92% Pd), 112 (×2, 62% Eu), 123 (100% Pd), 139 (64% Eu), 268 (81% Si), 286 (×2, 85% Si), 297 (×2, 92% Si), 353 (100% Si).", "Each element's frequency in cm⁻¹, if one of its atoms moved in every primitive cell, all in step, with the other atoms held, as a root mean square over sites and directions: Eu 102, Pd 129 and Si 285. The root mean square of all the frequencies at Γ, with the three acoustic ones as zero, is 203 cm⁻¹."]}, "run_times": {"this_calculation": ["Our DFT code, HSEsol finite-difference Γ-point phonons with their ground state (10 atoms, 486 k-points, spin-polarised): 5.5 h on 32 vCPUs (Intel Xeon).", "Our DFT code, r²SCAN single point with band energies (10 atoms, 486 k-points, bands at 126 k-points, spin-polarised): 16 s on 16 vCPUs (AMD EPYC).", "Together these used 177 vCPU-hours."]}}